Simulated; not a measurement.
{"formula": "SrBi3Fe3TiO12", "space_group": "R3", "property": "magnetic ordering temperature, exchange couplings and magnons", "method": {"name": "r²SCAN linear response, with a classical Monte Carlo", "program": "The DFT code and UppASD 6.0.2", "known_error": "On insulators it came within a fifth of the measured ordering temperature for 10 of 16 in our first test, but within a quarter for only 3 of 11 in a second, where it gave 0.5 to 5 times the measured one."}, "notes": ["The spins are turned slightly, with all the electrons free to relax, and the energy is mapped on E = −Σ J e·e over pairs of unit vectors, so a positive J favours parallel spins.", "The magnons are from linear spin-wave theory without anisotropy.", "The response is on a k-mesh of 49 points, with 412 empty bands and a smearing of 0.05 eV.", "The response leaves out the U with which the crystal was relaxed.", "The Curie–Weiss temperature is much rougher than an ordering temperature, and can have the wrong sign where couplings compete.", "A coupling's neighbours are the number of such pairs that an atom of its first site has, on average.", "With the same couplings, quantum spins S would have mean-field and Curie–Weiss temperatures (S + 1)/S times as large as these classical ones.", "For Cr, Mn, Fe and Ni, r²SCAN's couplings are about 1.1 to 1.7 times too strong (judging by Alaei et al., arXiv:2504.15764). Classical spins order too low, which partly hides that in the temperature.", "An element's sites are numbered as they come in the structure.", "The values leave out spin–orbit coupling.", "The remaining notes are on the crystal's structure and ground state.", "In our tests on oxides, the gap in r²SCAN with a U missed measured ones by 0.5 eV on average, and was about as often too wide as too narrow.", "r²SCAN+U can choose the wrong magnetic order, or give one to a crystal that really has none."], "structure": {"cell": {"a": 5.583, "c": 27.643}, "sites": [["Sr", "3a", 0, 0, -0.0003], ["Bi", "3a", 0, 0, 0.2378], ["Bi", "3a", 0, 0, 0.4873], ["Bi", "3a", 0, 0, 0.7373], ["Fe", "3a", 0, 0, 0.1281], ["Fe", "3a", 0, 0, 0.3762], ["Fe", "3a", 0, 0, 0.8796], ["Ti", "3a", 0, 0, 0.6237], ["O", "9b", 0, 0.5632, 0.2592], ["O", "9b", 0.1088, 0.3507, 0.8448], ["O", "9b", 0.1145, 0.7676, 0.0932], ["O", "9b", 0.1272, 0.3556, 0.3441]], "relaxed_in": "r²SCAN+U (U = 2.5 eV on Fe and 1.4 eV on Ti)", "starting_structure": "a calculated one from the Materials Project"}, "values": {"neel_temperature_K": 361, "mean_field_temperature_K": 668, "curie_weiss_temperature_K": -655, "model_keeps_the_order": true, "magnon_bandwidth_meV": 103, "fastest_magnon_speed_km_per_s": 9.0, "slowest_magnon_speed_km_per_s": 4.8, "mean_spins_with_what_they_induce_μB": {"Fe1": 4.69, "Fe2": 4.83, "Fe3": 4.83}, "chief_couplings": [{"pair": "Fe1–Fe3", "distance_Å": 3.99, "neighbours": 3, "spins": "opposed", "J_meV": -40.5}, {"pair": "Fe1–Fe2", "distance_Å": 3.99, "neighbours": 3, "spins": "opposed", "J_meV": -41.7}, {"pair": "Fe2–Fe2", "distance_Å": 5.58, "neighbours": 6, "spins": "parallel", "J_meV": -1.6}, {"pair": "Fe3–Fe3", "distance_Å": 5.58, "neighbours": 6, "spins": "parallel", "J_meV": -1.5}, {"pair": "Fe2–Fe3", "distance_Å": 7.87, "neighbours": 3, "spins": "opposed", "J_meV": -1.1}]}, "ground_state": {"method": "r²SCAN+U", "program": "dft", "energy_above_hull_meV_per_atom": 17, "magnetic_order": "antiferromagnetic"}, "notes_on_the_results": {"notes": ["In this calculation it is an insulator. The moment on O4 (0.13 μB) counts as induced, and not as a spin.", "All of one atom's couplings add up to: Fe1 +243, Fe2 +126, Fe3 +122 meV. In such a sum each counts as positive where it favours this order. The model fades them out between 7 and 14 Å, and each sum is of the faded ones, though the chief couplings are given whole. In the model, parallel spins lie 167 meV per spin above this order, with the structure held.", "In the model this order is stable against every small turn, so no spiral, canting or other order lies lower."]}, "run_times": {"this_property": ["r²SCAN single point (40 atoms, 49 k-points, spin-polarised, light settings): 24 s on 16 vCPUs (AMD EPYC).", "r²SCAN single point with exchange couplings (40 atoms, 49 k-points, spin-polarised): 17 min on 16 vCPUs (AMD EPYC).", "UppASD, classical Heisenberg Monte Carlo temperature scan with the model's ground state and spin waves (6 spins and 398 couplings per cell, supercells of some thousands of spins): 70 s on 16 vCPUs (AMD EPYC).", "Together these used 4.8 vCPU-hours."]}}